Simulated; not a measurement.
{"formula": "C10H9Cl4N3Pt", "space_group": "P2_1/m", "property": "orbital make-up of the electronic states", "method": {"name": "r²SCAN+rVV10, with Löwdin's projections of the states", "program": "our DFT code", "known_error": "In our tests on 61 crystals, our DFT code and VASP agreed within 0.05 eV on a centre and 1 point on a share nine times in ten, but another choice of orbitals often changes a share by 10 to 60% of itself, and typically moves a centre by 0.1 eV, or by 0.3 for an early metal's d and 0.7 for a metal's p."}, "notes": ["Our DFT code projects the states on free atoms' orbitals, made orthogonal by Löwdin's method, and our own script averages over energy, so counts and shares are approximate.", "A shell's centre is the mean energy of the middle 80% of its filled states, over all its element's atoms, and its marks are the means around their 10% and 90% points. Its count includes its share of the bonds, so a formally empty shell has one too.", "What a shell has below the lowest energy that is counted, as in the 2s bands of N, O and F, is left out, so its count can be short.", "Energies are from the valence-band top, and states are counted down to −12 eV. A shell may have gaps between its marks, so its centre is a mean and needn't be a level. Weight in a distant band can pull a mark far out, and the centre too.", "The shares of the highest filled and the lowest empty state are means over any states that are degenerate with them. Those within 0.3 eV can differ, since a flatter band nearby can outweigh that state.", "The rest of the states lies in shells that aren't named, such as most elements' outer s, or in no orbital, as between the atoms. Most metals' empty p shells aren't projected on, so their neighbours' counts and shares take in part of that weight.", "These states are calculated without spin–orbit coupling, which would split Pt 5d."], "caution": "The crystal's structure or ground state is in some doubt; see the notes after the results.", "structure": {"cell": {"a": 6.574, "b": 13.95, "c": 7.612, "beta": 114.47}, "sites": [["Pt", "2e", 0.0195, 0.25, 0.3183], ["C", "4f", 0.1766, 0.1617, 0.0424], ["C", "4f", 0.2296, 0.0639, 0.3068], ["C", "4f", 0.2292, 0.0852, 0.9503], ["C", "4f", 0.2834, 0.5023, 0.0412], ["C", "4f", 0.292, 0.5125, 0.2263], ["N", "2e", 0.1373, 0.25, 0.9551], ["N", "4f", 0.1648, 0.1484, 0.2131], ["H", "2e", 0.1468, 0.25, 0.825], ["H", "4f", 0.2209, 0.0593, 0.4452], ["H", "4f", 0.2274, 0.0971, 0.809], ["H", "4f", 0.3201, 0.5625, 0.9693], ["H", "4f", 0.3378, 0.5798, 0.3039], ["Cl", "2e", 0.3377, 0.25, 0.6078], ["Cl", "2e", 0.7007, 0.25, 0.0287], ["Cl", "4f", 0.1492, 0.6341, 0.5667]], "relaxed_in": "r²SCAN+rVV10", "starting_structure": "a measured one from the Crystallography Open Database"}, "values": {"filled_shells": {"Pt 5d": {"electrons_per_atom": 7.9, "centre_eV": -4.24, "lower_mark_eV": -6.7, "upper_mark_eV": -1.2}, "C 2p": {"electrons_per_atom": 2.6, "centre_eV": -5.26, "lower_mark_eV": -9.3, "upper_mark_eV": -1.7}, "N 2p": {"electrons_per_atom": 3.3, "centre_eV": -5.97, "lower_mark_eV": -9.9, "upper_mark_eV": -1.7}, "H 1s": {"electrons_per_atom": 0.6, "centre_eV": -6.27, "lower_mark_eV": -9.6, "upper_mark_eV": -3.9}, "Cl 3p": {"electrons_per_atom": 5.4, "centre_eV": -2.26, "lower_mark_eV": -4.9, "upper_mark_eV": -1.2}}, "shares_within_0.3_eV_of_the_valence_band_top_percent": {"C 2p": 60, "N 2p": 30, "Cl 3p": 5, "Pt 5d": 3, "the rest": 1}, "shares_within_0.3_eV_of_the_conduction_band_bottom_percent": {"Cl 3p": 45, "Pt 5d": 40, "N 2p": 5, "C 2p": 2, "the rest": 8}, "shares_of_the_highest_filled_state_percent": {"C 2p": 64, "N 2p": 29, "Cl 3p": 3, "Pt 5d": 2, "the rest": 1}, "shares_of_the_lowest_empty_state_percent": {"Cl 3p": 44, "Pt 5d": 41, "N 2p": 5, "C 2p": 1, "H 1s": 1, "the rest": 9}}, "ground_state": {"method": "r²SCAN+rVV10", "program": "our DFT code", "energy_above_hull_meV_per_atom": 223, "magnetic_order": "none"}, "notes_on_the_results": {"notes": ["The remaining notes are on the crystal's structure and ground state.", "In our tests on crystals of molecules, so narrow a gap in r²SCAN+rVV10 was typically 25 to 40% narrower than HSE06's."]}, "run_times": {"this_property": ["Our DFT code, r²SCAN+rVV10 single point with density of states (54 atoms, 60 k-points, 320-point k-mesh for the density of states): 1.8 min on 16 vCPUs (AMD EPYC)."]}}